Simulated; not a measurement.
{"series": "Loss of OMe from Hf(OMe)3Z as a radical, in the gas", "what_changes": "the ligand Z, which stays", "about": "These values are gathered from the members' own records, and the series may have further members that aren't given here. A pair of members is compared in the methods that have both. The methods disagree on it if two put it in opposite orders, each by more than any stated margin, and it's otherwise too close to tell if one is within that margin. Signs are counted likewise. A percentage is null where the mean size is within the margin. Agreement between methods doesn't show that they're right.", "quantities": [{"quantity": "the reaction's enthalpy at 298 K, in kJ/mol", "methods_and_checks": ["Single points, in Gaussian bases, on PBE0-D3(BJ) structures, with shared vibrational and spin–orbit terms. CCSD(T) is in a triple-zeta basis, with MP2's correction to quadruple zeta. A member may never have been made. The check that follows covers only the members that are marked as within it. On 30 measured transition metals' bond enthalpies (nearly all to F, Cl or methyl, and none of them to Zr or Hf), ωB97M-V is off by a mean of 18 kJ/mol (4.8%), and passes the marks that were set beforehand."], "members": [{"member": "HfCp(OMe)3 (Z = Cp)", "ωB97M-V": 463.1, "PBE0-D3(BJ)": 443.1, "r²SCAN-D4": 442.7, "ωB97M(2)": 467.4, "CCSD(T)": 476.0}, {"member": "Hf(MeCp)(OMe)3 (Z = MeCp, methylcyclopentadienyl)", "ωB97M-V": 463.7, "PBE0-D3(BJ)": 442.5, "r²SCAN-D4": 442.5, "ωB97M(2)": 467.6, "CCSD(T)": 476.3}, {"member": "HfH(OMe)3 (Z = H)", "ωB97M-V": 514.4, "PBE0-D3(BJ)": 496.1, "r²SCAN-D4": 494.5, "ωB97M(2)": 521.5, "CCSD(T)": 531.4}, {"member": "HfMe(OMe)3 (Z = Me)", "ωB97M-V": 508.4, "PBE0-D3(BJ)": 488.5, "r²SCAN-D4": 486.8, "ωB97M(2)": 513.8, "CCSD(T)": 524.8}, {"member": "HfEt(OMe)3 (Z = Et)", "ωB97M-V": 511.3, "PBE0-D3(BJ)": 490.7, "r²SCAN-D4": 489.1, "ωB97M(2)": 516.1, "CCSD(T)": 527.3}, {"member": "Hf(CF3)(OMe)3 (Z = CF3, trifluoromethyl)", "note": "By the learned potential, Hf(CF3)(OMe)2 has a rearranged form, with 1 C–F bond broken, that is about 193 kJ/mol lower. The values are for the intact form.", "ωB97M-V": 517.8, "PBE0-D3(BJ)": 498.8, "r²SCAN-D4": 497.9, "ωB97M(2)": 523.7, "CCSD(T)": 535.0}, {"member": "Hf(SiH3)(OMe)3 (Z = SiH3, silyl)", "ωB97M-V": 516.6, "PBE0-D3(BJ)": 499.6, "r²SCAN-D4": 497.8, "ωB97M(2)": 525.6, "CCSD(T)": 534.1}, {"member": "HfF(OMe)3 (Z = F)", "ωB97M-V": 489.1, "PBE0-D3(BJ)": 469.1, "r²SCAN-D4": 466.8, "ωB97M(2)": 492.3, "CCSD(T)": 503.9}, {"member": "HfCl(OMe)3 (Z = Cl)", "ωB97M-V": 490.7, "PBE0-D3(BJ)": 472.0, "r²SCAN-D4": 469.7, "ωB97M(2)": 495.1, "CCSD(T)": 505.9}, {"member": "HfBr(OMe)3 (Z = Br)", "ωB97M-V": 491.3, "PBE0-D3(BJ)": 472.9, "r²SCAN-D4": 470.4, "ωB97M(2)": 496.2, "CCSD(T)": 506.8}, {"member": "HfI(OMe)3 (Z = I)", "ωB97M-V": 492.9, "PBE0-D3(BJ)": 474.9, "r²SCAN-D4": 472.1, "ωB97M(2)": 498.4, "CCSD(T)": 508.7}, {"member": "Hf(NH2)(OMe)3 (Z = NH2, amido)", "ωB97M-V": 483.3, "PBE0-D3(BJ)": 462.4, "r²SCAN-D4": 459.5, "ωB97M(2)": 486.4, "CCSD(T)": 496.4}, {"member": "Hf(NMe2)(OMe)3 (Z = NMe2, dimethylamido)", "ωB97M-V": 483.3, "PBE0-D3(BJ)": 461.9, "r²SCAN-D4": 458.3, "ωB97M(2)": 485.4, "CCSD(T)": 495.3}, {"member": "Hf(NEtMe)(OMe)3 (Z = NEtMe, ethylmethylamido)", "ωB97M-V": 484.6, "PBE0-D3(BJ)": 463.1, "r²SCAN-D4": 459.2, "ωB97M(2)": 486.8, "CCSD(T)": 496.7}, {"member": "Hf(NEt2)(OMe)3 (Z = NEt2, diethylamido)", "ωB97M-V": 485.2, "PBE0-D3(BJ)": 463.7, "r²SCAN-D4": 459.8, "ωB97M(2)": 487.3, "CCSD(T)": 497.4}, {"member": "Hf(OH)(OMe)3 (Z = OH, hydroxo)", "ωB97M-V": 482.7, "PBE0-D3(BJ)": 462.5, "r²SCAN-D4": 460.0, "ωB97M(2)": 485.2, "CCSD(T)": 495.8}, {"member": "Hf(OMe)4 (Z = OMe, methoxo)", "ωB97M-V": 482.4, "PBE0-D3(BJ)": 461.8, "r²SCAN-D4": 458.7, "ωB97M(2)": 484.6, "CCSD(T)": 495.5}, {"member": "Hf(OMe)3(OEt) (Z = OEt, ethoxo)", "ωB97M-V": 483.0, "PBE0-D3(BJ)": 462.5, "r²SCAN-D4": 459.1, "ωB97M(2)": 485.0, "CCSD(T)": 496.0}, {"member": "Hf(OMe)3(OiPr) (Z = OiPr, isopropoxo)", "ωB97M-V": 483.3, "PBE0-D3(BJ)": 462.8, "r²SCAN-D4": 459.3, "ωB97M(2)": 485.2, "CCSD(T)": 496.2}, {"member": "Hf(OMe)3(OtBu) (Z = OtBu, tert-butoxo)", "ωB97M-V": 483.5, "PBE0-D3(BJ)": 463.1, "r²SCAN-D4": 459.2, "ωB97M(2)": 485.1, "CCSD(T)": 496.2}], "agreement": {"margin": 4.0, "all methods": {"on_each_member's_sign": {"agree": 20, "disagree": 0}, "on_each_pair's_order": {"agree": 141, "disagree": 0, "too_close_to_tell": 49}}, "PBE0-D3(BJ) against ωB97M-V": {"on_each_member's_sign": {"agree": 20, "disagree": 0}, "on_each_pair's_order": {"agree": 141, "disagree": 0, "too_close_to_tell": 49}, "mean_difference": -19.9, "mean_absolute_difference_as_percent_of_the_mean_size": 4.1, "mean_absolute_difference_in_changes_between_members_as_percent_of_their_mean_size": 8.4}, "r²SCAN-D4 against ωB97M-V": {"on_each_member's_sign": {"agree": 20, "disagree": 0}, "on_each_pair's_order": {"agree": 141, "disagree": 0, "too_close_to_tell": 49}, "mean_difference": -22.4, "mean_absolute_difference_as_percent_of_the_mean_size": 4.6, "mean_absolute_difference_in_changes_between_members_as_percent_of_their_mean_size": 13.6}, "ωB97M(2) against ωB97M-V": {"on_each_member's_sign": {"agree": 20, "disagree": 0}, "on_each_pair's_order": {"agree": 141, "disagree": 0, "too_close_to_tell": 49}, "mean_difference": 3.91, "mean_absolute_difference_as_percent_of_the_mean_size": 0.8, "mean_absolute_difference_in_changes_between_members_as_percent_of_their_mean_size": 13.0}, "CCSD(T) against ωB97M-V": {"on_each_member's_sign": {"agree": 20, "disagree": 0}, "on_each_pair's_order": {"agree": 141, "disagree": 0, "too_close_to_tell": 49}, "mean_difference": 14.3, "mean_absolute_difference_as_percent_of_the_mean_size": 2.9, "mean_absolute_difference_in_changes_between_members_as_percent_of_their_mean_size": 12.5}}}, {"quantity": "the length of the bond that breaks, in Å", "methods_and_checks": ["Relaxed in PBE0-D3(BJ), in the DFT code. On 33 measured gas-phase bond lengths, PBE0-D3(BJ) is off by a mean of 0.009 Å (0.5%), and passes the marks that were set beforehand."], "members": [{"member": "HfCp(OMe)3 (Z = Cp)", "PBE0-D3(BJ)": 1.926}, {"member": "Hf(MeCp)(OMe)3 (Z = MeCp, methylcyclopentadienyl)", "PBE0-D3(BJ)": 1.927}, {"member": "HfH(OMe)3 (Z = H)", "PBE0-D3(BJ)": 1.904}, {"member": "HfMe(OMe)3 (Z = Me)", "PBE0-D3(BJ)": 1.91}, {"member": "HfEt(OMe)3 (Z = Et)", "PBE0-D3(BJ)": 1.911}, {"member": "Hf(CF3)(OMe)3 (Z = CF3, trifluoromethyl)", "PBE0-D3(BJ)": 1.898}, {"member": "Hf(SiH3)(OMe)3 (Z = SiH3, silyl)", "PBE0-D3(BJ)": 1.901}, {"member": "HfF(OMe)3 (Z = F)", "PBE0-D3(BJ)": 1.906}, {"member": "HfCl(OMe)3 (Z = Cl)", "PBE0-D3(BJ)": 1.898}, {"member": "HfBr(OMe)3 (Z = Br)", "PBE0-D3(BJ)": 1.896}, {"member": "HfI(OMe)3 (Z = I)", "PBE0-D3(BJ)": 1.894}, {"member": "Hf(NH2)(OMe)3 (Z = NH2, amido)", "PBE0-D3(BJ)": 1.919}, {"member": "Hf(NMe2)(OMe)3 (Z = NMe2, dimethylamido)", "PBE0-D3(BJ)": 1.921}, {"member": "Hf(NEtMe)(OMe)3 (Z = NEtMe, ethylmethylamido)", "PBE0-D3(BJ)": 1.92}, {"member": "Hf(NEt2)(OMe)3 (Z = NEt2, diethylamido)", "PBE0-D3(BJ)": 1.922}, {"member": "Hf(OH)(OMe)3 (Z = OH, hydroxo)", "PBE0-D3(BJ)": 1.913}, {"member": "Hf(OMe)4 (Z = OMe, methoxo)", "PBE0-D3(BJ)": 1.916}, {"member": "Hf(OMe)3(OEt) (Z = OEt, ethoxo)", "PBE0-D3(BJ)": 1.916}, {"member": "Hf(OMe)3(OiPr) (Z = OiPr, isopropoxo)", "PBE0-D3(BJ)": 1.916}, {"member": "Hf(OMe)3(OtBu) (Z = OtBu, tert-butoxo)", "PBE0-D3(BJ)": 1.916}]}]}